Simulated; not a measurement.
{"material": "amorphous Sn₀.₆Ta₀.₄O₂.₂ on 4H-SiC", "family": "amorphous insulators on GaN and silicon carbide", "design": {"channel": "4H-SiC", "host": "Sn", "guest": "Ta", "share": 0.4, "nitrogen": 0}, "what": "one periodic stack of amorphous Sn₀.₆Ta₀.₄O₂.₂ and 4H-SiC(0001), with two interfaces", "formula": "Sn18Ta12C120H24O78Si120", "method": "Quenched from the melt with the learned potential PET-MAD, and partly relaxed in r²SCAN with the channel's inner planes held. The barriers use this stack's line-up, HSE06 edges for the channel, and dielectric-dependent PBE0 edges for the vibrating glass. The channel is two mirrored halves, whose backs are capped with hydrogen and face each other across a gap.", "check_against_measurements": {"summary": "Barriers for holes were compared with 18 photoemission values from three groups, mostly of simple oxides on GaN. A change of insulator within one group's values was 0.63 eV off, against 1.03 eV for predicting no change, but among the metal oxides alone it was hardly better than predicting no change. Barriers for electrons failed the same check (1.6 eV off, no better than no change), and oxynitrides, the interface's own dipole and the other properties are unchecked.", "properties": {"barrier for holes": {"bar": "missed, with an error in a change of 0.63 eV, where 0.5 was allowed and predicting no change gives 1.03", "least_change_taken_as_resolved": "0.65 eV"}}, "failed": {"barrier for electrons": "an error in a change of 1.63 eV, against a bar of 0.50 and 1.60 for predicting no change"}}, "known_limit": "Against 12 measured cases on GaN and SiC, ten of this method's conduction edges were within about 0.8 eV, as often high as low. MgO's was about 3 eV too low, and that of an oxide of Al and Ti 1.5 eV too high. So a change in the barrier for electrons between insulators was no better than predicting none.", "caveats": ["By our own rule, a cell is partly crystallised if its cations' strongest Bragg peak is over half a perfect crystal's. Glassy ones have 0.15 to 0.4 of it, and some lie between.", "The hybrid's gaps of these glasses can miss those of real films by about 2 eV either way. Silica's is 9.9 eV against a measured 8.9 (Afanas'ev and Stesmans, 2000), and MgO's barriers on GaN are 2.3 eV for holes and 0.1 for electrons, against a measured 1.2 and 2.8 (Supardan and colleagues, 2019)."], "quench_ps": 13.8, "partly_crystallised": false, "strongest_bragg_peak_of_the_cations": 0.273, "barriers_ev": {"electrons": -0.874, "holes": 2.17}, "r2scan_gap_at_one_k_point_ev": 1.209, "largest_force_left_ev_angstrom": 0.115, "structure_from_learned_potential": {"lattice_angstrom": [[9.228, 5.328, 0.0], [-9.228, 5.328, 0.0], [0.0, 0.0, 45.696]], "sites_fractional": [["Si", 0.9992, 0.5045, 0.5995], ["Si", 0.1679, 0.8375, 0.5983], ["Si", 0.997, 0.0057, 0.6023], ["Si", 0.1683, 0.3385, 0.601], ["Si", 0.3325, 0.6673, 0.5988], ["Si", 0.3312, 0.1685, 0.6006], ["Si", 0.5, 0.5064, 0.5995], ["Si", 0.6693, 0.8384, 0.6004], ["Si", 0.4988, 0.0046, 0.6007], ["Si", 0.6721, 0.3379, 0.6008], ["Si", 0.8325, 0.6683, 0.6005], ["Si", 0.8333, 0.1709, 0.6004], ["C", 0.1671, 0.6695, 0.5853], ["C", 0.3334, 0.0039, 0.5854], ["C", 0.1651, 0.1698, 0.5869], ["C", 0.3333, 0.5023, 0.5853], ["C", 0.5004, 0.8362, 0.587], ["C", 0.5016, 0.3373, 0.5876], ["C", 0.6682, 0.671, 0.5862], ["C", 0.8328, 0.0042, 0.586], ["C", 0.6665, 0.1696, 0.5863], ["C", 0.8342, 0.5046, 0.5855], ["C", 0.9989, 0.8374, 0.5873], ["C", 0.0008, 0.3376, 0.5867], ["Si", 0.1666, 0.6669, 0.5444], ["Si", 0.3335, 0.0009, 0.5446], ["Si", 0.1659, 0.1669, 0.5455], ["Si", 0.3331, 0.4999, 0.5445], ["Si", 0.5003, 0.8341, 0.5452], ["Si", 0.5003, 0.3338, 0.5455], ["Si", 0.6671, 0.6675, 0.5449], ["Si", 0.8334, 0.0008, 0.5451], ["Si", 0.6665, 0.1671, 0.5451], ["Si", 0.8333, 0.5007, 0.5447], ["Si", 0.9995, 0.8343, 0.5453], ["Si", 0.0001, 0.3338, 0.5452], ["C", 0.1667, 0.5, 0.5309], ["C", 0.3333, 0.8333, 0.5309], ["C", 0.1667, 1.0, 0.5309], ["C", 0.3333, 0.3333, 0.5309], ["C", 0.5, 0.6667, 0.5309], ["C", 0.5, 0.1667, 0.5309], ["C", 0.6667, 0.5, 0.5309], ["C", 0.8333, 0.8333, 0.5309], ["C", 0.6667, 1.0, 0.5309], ["C", 0.8333, 0.3333, 0.5309], ["C", 0.0, 0.6667, 0.5309], ["C", 0.0, 0.1667, 0.5309], ["Si", 0.1667, 0.5, 0.4895], ["Si", 0.3333, 0.8333, 0.4895], ["Si", 0.1667, 1.0, 0.4895], ["Si", 0.3333, 0.3333, 0.4895], ["Si", 0.5, 0.6667, 0.4895], ["Si", 0.5, 0.1667, 0.4895], ["Si", 0.6667, 0.5, 0.4895], ["Si", 0.8333, 0.8333, 0.4895], ["Si", 0.6667, 1.0, 0.4895], ["Si", 0.8333, 0.3333, 0.4895], ["Si", 0.0, 0.6667, 0.4895], ["Si", 0.0, 0.1667, 0.4895], ["C", 0.1667, 0.6667, 0.4757], ["C", 0.3333, 0.0, 0.4757], ["C", 0.1667, 0.1667, 0.4757], ["C", 0.3333, 0.5, 0.4757], ["C", 0.5, 0.8333, 0.4757], ["C", 0.5, 0.3333, 0.4757], ["C", 0.6667, 0.6667, 0.4757], ["C", 0.8333, 0.0, 0.4757], ["C", 0.6667, 0.1667, 0.4757], ["C", 0.8333, 0.5, 0.4757], ["C", 0.0, 0.8333, 0.4757], ["C", 0.0, 0.3333, 0.4757], ["Si", 0.1667, 0.6667, 0.4344], ["Si", 0.3333, 0.0, 0.4344], ["Si", 0.1667, 0.1667, 0.4344], ["Si", 0.3333, 0.5, 0.4344], ["Si", 0.5, 0.8333, 0.4344], ["Si", 0.5, 0.3333, 0.4344], ["Si", 0.6667, 0.6667, 0.4344], ["Si", 0.8333, 0.0, 0.4344], ["Si", 0.6667, 0.1667, 0.4344], ["Si", 0.8333, 0.5, 0.4344], ["Si", 0.0, 0.8333, 0.4344], ["Si", 0.0, 0.3333, 0.4344], ["C", 1.0, 0.5, 0.4207], ["C", 0.1667, 0.8333, 0.4207], ["C", 0.0, 0.0, 0.4207], ["C", 0.1667, 0.3333, 0.4207], ["C", 0.3333, 0.6667, 0.4207], ["C", 0.3333, 0.1667, 0.4207], ["C", 0.5, 0.5, 0.4207], ["C", 0.6667, 0.8333, 0.4207], ["C", 0.5, 1.0, 0.4207], ["C", 0.6667, 0.3333, 0.4207], ["C", 0.8333, 0.6667, 0.4207], ["C", 0.8333, 0.1667, 0.4207], ["Si", 1.0, 0.5, 0.3793], ["Si", 0.1667, 0.8333, 0.3793], ["Si", 0.0, 0.0, 0.3793], ["Si", 0.1667, 0.3333, 0.3793], ["Si", 0.3333, 0.6667, 0.3793], ["Si", 0.3333, 0.1667, 0.3793], ["Si", 0.5, 0.5, 0.3793], ["Si", 0.6667, 0.8333, 0.3793], ["Si", 0.5, 1.0, 0.3793], ["Si", 0.6667, 0.3333, 0.3793], ["Si", 0.8333, 0.6667, 0.3793], ["Si", 0.8333, 0.1667, 0.3793], ["C", 0.1667, 0.6667, 0.3655], ["C", 0.3333, 0.0, 0.3655], ["C", 0.1667, 0.1667, 0.3655], ["C", 0.3333, 0.5, 0.3655], ["C", 0.5, 0.8333, 0.3655], ["C", 0.5, 0.3333, 0.3655], ["C", 0.6667, 0.6667, 0.3655], ["C", 0.8333, 0.0, 0.3655], ["C", 0.6667, 0.1667, 0.3655], ["C", 0.8333, 0.5, 0.3655], ["C", 0.0, 0.8333, 0.3655], ["C", 0.0, 0.3333, 0.3655], ["H", 0.1667, 0.6667, 0.3421], ["H", 0.3333, 0.0, 0.3421], ["H", 0.1667, 0.1667, 0.3421], ["H", 0.3333, 0.5, 0.3421], ["H", 0.5, 0.8333, 0.3421], ["H", 0.5, 0.3333, 0.3421], ["H", 0.6667, 0.6667, 0.3421], ["H", 0.8333, 0.0, 0.3421], ["H", 0.6667, 0.1667, 0.3421], ["H", 0.8333, 0.5, 0.3421], ["H", 0.0, 0.8333, 0.3421], ["H", 0.0, 0.3333, 0.3421], ["Si", 0.9998, 0.5041, 0.0004], ["Si", 0.1699, 0.8373, 0.9999], ["Si", 0.0006, 0.0024, 0.0003], ["Si", 0.1671, 0.3342, 0.0013], ["Si", 0.3328, 0.6675, 0.0005], ["Si", 0.3348, 0.1648, 0.9995], ["Si", 0.5017, 0.5049, 0.9985], ["Si", 0.6705, 0.837, 0.0027], ["Si", 0.5028, 0.0029, 0.0014], ["Si", 0.6697, 0.3342, 0.998], ["Si", 0.8356, 0.6752, 0.9992], ["Si", 0.8351, 0.1683, 0.9997], ["C", 0.1668, 0.6692, 0.0139], ["C", 0.3355, 0.0008, 0.0148], ["C", 0.1683, 0.1679, 0.0134], ["C", 0.3342, 0.5009, 0.0138], ["C", 0.5006, 0.8344, 0.0139], ["C", 0.5022, 0.3357, 0.0118], ["C", 0.6675, 0.6678, 0.0143], ["C", 0.837, 0.0049, 0.0149], ["C", 0.6699, 0.1695, 0.0137], ["C", 0.833, 0.5043, 0.0124], ["C", 0.0034, 0.8375, 0.0136], ["C", 0.0004, 0.3362, 0.0139], ["Si", 0.1665, 0.6671, 0.0551], ["Si", 0.3335, 0.0001, 0.0554], ["Si", 0.167, 0.1667, 0.055], ["Si", 0.3337, 0.5, 0.0551], ["Si", 0.4996, 0.8333, 0.0553], ["Si", 0.5006, 0.3339, 0.0541], ["Si", 0.6667, 0.6661, 0.0552], ["Si", 0.8343, 0.0013, 0.0556], ["Si", 0.6674, 0.1675, 0.055], ["Si", 0.8329, 0.5008, 0.0544], ["Si", 0.0006, 0.834, 0.0549], ["Si", 0.9998, 0.3338, 0.0551], ["C", 0.1667, 0.5, 0.0688], ["C", 0.3333, 0.8333, 0.0688], ["C", 0.1667, 1.0, 0.0688], ["C", 0.3333, 0.3333, 0.0688], ["C", 0.5, 0.6667, 0.0688], ["C", 0.5, 0.1667, 0.0688], ["C", 0.6667, 0.5, 0.0688], ["C", 0.8333, 0.8333, 0.0688], ["C", 0.6667, 1.0, 0.0688], ["C", 0.8333, 0.3333, 0.0688], ["C", 0.0, 0.6667, 0.0688], ["C", 0.0, 0.1667, 0.0688], ["Si", 0.1667, 0.5, 0.1102], ["Si", 0.3333, 0.8333, 0.1102], ["Si", 0.1667, 1.0, 0.1102], ["Si", 0.3333, 0.3333, 0.1102], ["Si", 0.5, 0.6667, 0.1102], ["Si", 0.5, 0.1667, 0.1102], ["Si", 0.6667, 0.5, 0.1102], ["Si", 0.8333, 0.8333, 0.1102], ["Si", 0.6667, 1.0, 0.1102], ["Si", 0.8333, 0.3333, 0.1102], ["Si", 0.0, 0.6667, 0.1102], ["Si", 0.0, 0.1667, 0.1102], ["C", 0.1667, 0.6667, 0.124], ["C", 0.3333, 0.0, 0.124], ["C", 0.1667, 0.1667, 0.124], ["C", 0.3333, 0.5, 0.124], ["C", 0.5, 0.8333, 0.124], ["C", 0.5, 0.3333, 0.124], ["C", 0.6667, 0.6667, 0.124], ["C", 0.8333, 0.0, 0.124], ["C", 0.6667, 0.1667, 0.124], ["C", 0.8333, 0.5, 0.124], ["C", 0.0, 0.8333, 0.124], ["C", 0.0, 0.3333, 0.124], ["Si", 0.1667, 0.6667, 0.1653], ["Si", 0.3333, 0.0, 0.1653], ["Si", 0.1667, 0.1667, 0.1653], ["Si", 0.3333, 0.5, 0.1653], ["Si", 0.5, 0.8333, 0.1653], ["Si", 0.5, 0.3333, 0.1653], ["Si", 0.6667, 0.6667, 0.1653], ["Si", 0.8333, 0.0, 0.1653], ["Si", 0.6667, 0.1667, 0.1653], ["Si", 0.8333, 0.5, 0.1653], ["Si", 0.0, 0.8333, 0.1653], ["Si", 0.0, 0.3333, 0.1653], ["C", 1.0, 0.5, 0.179], ["C", 0.1667, 0.8333, 0.179], ["C", 0.0, 0.0, 0.179], ["C", 0.1667, 0.3333, 0.179], ["C", 0.3333, 0.6667, 0.179], ["C", 0.3333, 0.1667, 0.179], ["C", 0.5, 0.5, 0.179], ["C", 0.6667, 0.8333, 0.179], ["C", 0.5, 1.0, 0.179], ["C", 0.6667, 0.3333, 0.179], ["C", 0.8333, 0.6667, 0.179], ["C", 0.8333, 0.1667, 0.179], ["Si", 1.0, 0.5, 0.2204], ["Si", 0.1667, 0.8333, 0.2204], ["Si", 0.0, 0.0, 0.2204], ["Si", 0.1667, 0.3333, 0.2204], ["Si", 0.3333, 0.6667, 0.2204], ["Si", 0.3333, 0.1667, 0.2204], ["Si", 0.5, 0.5, 0.2204], ["Si", 0.6667, 0.8333, 0.2204], ["Si", 0.5, 1.0, 0.2204], ["Si", 0.6667, 0.3333, 0.2204], ["Si", 0.8333, 0.6667, 0.2204], ["Si", 0.8333, 0.1667, 0.2204], ["C", 0.1667, 0.6667, 0.2342], ["C", 0.3333, 0.0, 0.2342], ["C", 0.1667, 0.1667, 0.2342], ["C", 0.3333, 0.5, 0.2342], ["C", 0.5, 0.8333, 0.2342], ["C", 0.5, 0.3333, 0.2342], ["C", 0.6667, 0.6667, 0.2342], ["C", 0.8333, 0.0, 0.2342], ["C", 0.6667, 0.1667, 0.2342], ["C", 0.8333, 0.5, 0.2342], ["C", 0.0, 0.8333, 0.2342], ["C", 0.0, 0.3333, 0.2342], ["H", 0.1667, 0.6667, 0.2576], ["H", 0.3333, 0.0, 0.2576], ["H", 0.1667, 0.1667, 0.2576], ["H", 0.3333, 0.5, 0.2576], ["H", 0.5, 0.8333, 0.2576], ["H", 0.5, 0.3333, 0.2576], ["H", 0.6667, 0.6667, 0.2576], ["H", 0.8333, 0.0, 0.2576], ["H", 0.6667, 0.1667, 0.2576], ["H", 0.8333, 0.5, 0.2576], ["H", 0.0, 0.8333, 0.2576], ["H", 0.0, 0.3333, 0.2576], ["O", 0.9886, 0.0022, 0.964], ["O", 0.8002, 0.481, 0.8419], ["Sn", 0.6796, 0.1915, 0.8594], ["O", 0.6681, 0.0365, 0.6907], ["O", 0.2401, 0.6236, 0.7759], ["O", 0.2836, 0.5104, 0.9115], ["O", 0.5019, 0.0087, 0.9652], ["O", 0.5062, 0.4197, 0.8999], ["Ta", 0.7927, 0.8219, 0.9374], ["O", 0.3047, 0.3269, 0.69], ["O", 0.0024, 0.1549, 0.6944], ["O", 0.0383, 0.972, 0.7384], ["O", 0.9904, 0.3292, 0.9201], ["Ta", 0.1706, 0.6732, 0.6603], ["O", 0.4036, 0.125, 0.9109], ["O", 0.2954, 0.8343, 0.6827], ["O", 0.4907, 0.007, 0.6359], ["O", 0.3521, 0.8521, 0.9144], ["O", 0.1997, 0.4896, 0.8295], ["O", 0.7869, 0.4292, 0.9025], ["O", 0.3239, 0.6596, 0.965], ["O", 0.4905, 0.9083, 0.793], ["O", 0.6792, 0.3274, 0.9624], ["Ta", 0.1663, 0.1534, 0.7058], ["Sn", 0.6181, 0.1794, 0.7123], ["O", 0.0024, 0.5252, 0.6352], ["O", 0.092, 0.7287, 0.7399], ["O", 0.6247, 0.218, 0.8116], ["O", 0.6894, 0.8493, 0.9677], ["O", 0.2036, 0.5482, 0.6873], ["Ta", 0.3318, 0.2143, 0.883], ["O", 0.5028, 0.6594, 0.6862], ["O", 0.7898, 0.3519, 0.6968], ["Sn", 0.5227, 0.8821, 0.8914], ["O", 0.7801, 0.8718, 0.69], ["O", 0.3248, 0.1604, 0.6359], ["O", 0.1979, 0.2052, 0.91], ["O", 0.9818, 0.0076, 0.6375], ["O", 0.3703, 0.4939, 0.7632], ["Sn", 0.333, 0.488, 0.6639], ["O", 0.8212, 0.6571, 0.6369], ["O", 0.8872, 0.7325, 0.8673], ["O", 0.3996, 0.7675, 0.7321], ["O", 0.9976, 0.5047, 0.9641], ["Ta", 0.1368, 0.4056, 0.7796], ["O", 0.2662, 0.2123, 0.7438], ["Ta", 0.6101, 0.4033, 0.8171], ["O", 0.3283, 0.1389, 0.9646], ["Ta", 0.7116, 0.5218, 0.8796], ["O", 0.591, 0.5325, 0.8462], ["O", 0.6668, 0.507, 0.7832], ["O", 0.5547, 0.2857, 0.863], ["O", 0.6701, 0.117, 0.904], ["O", 0.0868, 0.4053, 0.7407], ["O", 0.7044, 0.3526, 0.6356], ["Sn", 0.5991, 0.849, 0.7131], ["O", 0.8431, 0.7096, 0.9641], ["O", 0.1793, 0.3513, 0.6364], ["O", 0.4914, 0.6524, 0.8114], ["O", 0.6815, 0.8422, 0.6365], ["Sn", 0.4645, 0.3764, 0.7598], ["O", 0.5963, 0.7883, 0.9194], ["O", 0.6468, 0.7951, 0.751], ["O", 0.4468, 0.6816, 0.8716], ["O", 0.1796, 0.8349, 0.6344], ["O", 0.6064, 0.0567, 0.7462], ["Sn", 0.0272, 0.1669, 0.9345], ["O", 0.3152, 0.6516, 0.6351], ["Sn", 0.4632, 0.7237, 0.7731], ["O", 0.6187, 0.4651, 0.6754], ["O", 0.5056, 0.5198, 0.9632], ["Sn", 0.158, 0.5053, 0.942], ["Sn", 0.1889, 0.6198, 0.7302], ["O", 0.8409, 0.1687, 0.9635], ["Ta", 0.5107, 0.0792, 0.7801], ["O", 0.1477, 0.9828, 0.6868], ["Sn", 0.3426, 0.0194, 0.6612], ["Sn", 0.0049, 0.8006, 0.7117], ["Ta", 0.3501, 0.99, 0.9411], ["Sn", 0.8443, 0.0432, 0.6635], ["O", 0.8906, 0.9849, 0.9134], ["O", 0.7223, 0.6534, 0.9121], ["O", 0.4179, 0.3035, 0.8031], ["Ta", 0.0573, 0.8438, 0.8464], ["O", 0.8927, 0.2949, 0.8578], ["O", 0.8352, 0.1773, 0.6359], ["O", 0.5571, 0.2584, 0.7501], ["O", 0.9711, 0.4004, 0.7954], ["O", 0.3187, 0.3429, 0.8565], ["Sn", 0.7841, 0.2825, 0.932], ["Ta", 0.7961, 0.4828, 0.6688], ["O", 0.3155, 0.0279, 0.7809], ["O", 0.0386, 0.9157, 0.8108], ["Sn", 0.9962, 0.4784, 0.8353], ["O", 0.0087, 0.633, 0.6836], ["O", 0.5625, 0.9804, 0.8539], ["Ta", 0.3908, 0.5435, 0.8428], ["O", 0.1099, 0.2189, 0.7884], ["O", 0.2017, 0.0168, 0.8653], ["O", 0.4997, 0.5327, 0.6351], ["O", 0.4379, 0.1451, 0.6949], ["Sn", 0.1443, 0.0567, 0.7765], ["O", 0.1036, 0.6979, 0.8414], ["Sn", 0.4828, 0.5662, 0.9221], ["O", 0.1598, 0.3323, 0.9647], ["O", 0.8108, 0.659, 0.6974], ["O", 0.1841, 0.8486, 0.9639], ["Sn", 0.6792, 0.6822, 0.6651]]}, "structure_after_r2scan": {"lattice_angstrom": [[9.228, 5.328, 0.0], [-9.228, 5.328, 0.0], [0.0, 0.0, 45.696]], "sites_fractional": [["Si", 0.9977, 0.5006, 0.5987], ["Si", 0.1665, 0.8331, 0.5979], ["Si", 0.9962, 0.0016, 0.6017], ["Si", 0.1668, 0.334, 0.6004], ["Si", 0.3314, 0.6633, 0.5984], ["Si", 0.3298, 0.1641, 0.6003], ["Si", 0.4984, 0.5019, 0.5989], ["Si", 0.6678, 0.8339, 0.5999], ["Si", 0.498, 0.0008, 0.6002], ["Si", 0.6709, 0.3339, 0.6001], ["Si", 0.8312, 0.6641, 0.6], ["Si", 0.8315, 0.1664, 0.6002], ["C", 0.1662, 0.6661, 0.5851], ["C", 0.3322, 0.0, 0.5853], ["C", 0.1643, 0.1662, 0.5867], ["C", 0.332, 0.4987, 0.5851], ["C", 0.4993, 0.8327, 0.587], ["C", 0.5002, 0.3334, 0.5876], ["C", 0.6668, 0.667, 0.586], ["C", 0.8317, 0.0005, 0.5859], ["C", 0.6655, 0.166, 0.5862], ["C", 0.8329, 0.501, 0.5852], ["C", 0.998, 0.8337, 0.5873], ["C", 0.9992, 0.3336, 0.5867], ["Si", 0.1666, 0.6664, 0.5442], ["Si", 0.3332, 0.0002, 0.5445], ["Si", 0.1658, 0.1663, 0.5452], ["Si", 0.3329, 0.4994, 0.5443], ["Si", 0.5001, 0.8334, 0.545], ["Si", 0.5, 0.3331, 0.5453], ["Si", 0.6669, 0.6668, 0.5447], ["Si", 0.8331, 0.0002, 0.5449], ["Si", 0.6664, 0.1664, 0.5449], ["Si", 0.8331, 0.5002, 0.5444], ["Si", 0.9994, 0.8336, 0.5452], ["Si", 0.9997, 0.333, 0.545], ["C", 0.1667, 0.5, 0.5309], ["C", 0.3333, 0.8333, 0.5309], ["C", 0.1667, 1.0, 0.5309], ["C", 0.3333, 0.3333, 0.5309], ["C", 0.5, 0.6667, 0.5309], ["C", 0.5, 0.1667, 0.5309], ["C", 0.6667, 0.5, 0.5309], ["C", 0.8333, 0.8333, 0.5309], ["C", 0.6667, 1.0, 0.5309], ["C", 0.8333, 0.3333, 0.5309], ["C", 0.0, 0.6667, 0.5309], ["C", 0.0, 0.1667, 0.5309], ["Si", 0.1667, 0.5, 0.4895], ["Si", 0.3333, 0.8333, 0.4895], ["Si", 0.1667, 1.0, 0.4895], ["Si", 0.3333, 0.3333, 0.4895], ["Si", 0.5, 0.6667, 0.4895], ["Si", 0.5, 0.1667, 0.4895], ["Si", 0.6667, 0.5, 0.4895], ["Si", 0.8333, 0.8333, 0.4895], ["Si", 0.6667, 1.0, 0.4895], ["Si", 0.8333, 0.3333, 0.4895], ["Si", 0.0, 0.6667, 0.4895], ["Si", 0.0, 0.1667, 0.4895], ["C", 0.1667, 0.6667, 0.4757], ["C", 0.3333, 0.0, 0.4757], ["C", 0.1667, 0.1667, 0.4757], ["C", 0.3333, 0.5, 0.4757], ["C", 0.5, 0.8333, 0.4757], ["C", 0.5, 0.3333, 0.4757], ["C", 0.6667, 0.6667, 0.4757], ["C", 0.8333, 0.0, 0.4757], ["C", 0.6667, 0.1667, 0.4757], ["C", 0.8333, 0.5, 0.4757], ["C", 0.0, 0.8333, 0.4757], ["C", 0.0, 0.3333, 0.4757], ["Si", 0.1667, 0.6667, 0.4344], ["Si", 0.3333, 0.0, 0.4344], ["Si", 0.1667, 0.1667, 0.4344], ["Si", 0.3333, 0.5, 0.4344], ["Si", 0.5, 0.8333, 0.4344], ["Si", 0.5, 0.3333, 0.4344], ["Si", 0.6667, 0.6667, 0.4344], ["Si", 0.8333, 0.0, 0.4344], ["Si", 0.6667, 0.1667, 0.4344], ["Si", 0.8333, 0.5, 0.4344], ["Si", 0.0, 0.8333, 0.4344], ["Si", 0.0, 0.3333, 0.4344], ["C", 1.0, 0.5, 0.4207], ["C", 0.1667, 0.8333, 0.4207], ["C", 0.0, 0.0, 0.4207], ["C", 0.1667, 0.3333, 0.4207], ["C", 0.3333, 0.6667, 0.4207], ["C", 0.3333, 0.1667, 0.4207], ["C", 0.5, 0.5, 0.4207], ["C", 0.6667, 0.8333, 0.4207], ["C", 0.5, 1.0, 0.4207], ["C", 0.6667, 0.3333, 0.4207], ["C", 0.8333, 0.6667, 0.4207], ["C", 0.8333, 0.1667, 0.4207], ["Si", 1.0, 0.5, 0.3793], ["Si", 0.1667, 0.8333, 0.3793], ["Si", 0.0, 0.0, 0.3793], ["Si", 0.1667, 0.3333, 0.3793], ["Si", 0.3333, 0.6667, 0.3793], ["Si", 0.3333, 0.1667, 0.3793], ["Si", 0.5, 0.5, 0.3793], ["Si", 0.6667, 0.8333, 0.3793], ["Si", 0.5, 1.0, 0.3793], ["Si", 0.6667, 0.3333, 0.3793], ["Si", 0.8333, 0.6667, 0.3793], ["Si", 0.8333, 0.1667, 0.3793], ["C", 0.1667, 0.6667, 0.3655], ["C", 0.3333, 0.0, 0.3655], ["C", 0.1667, 0.1667, 0.3655], ["C", 0.3333, 0.5, 0.3655], ["C", 0.5, 0.8333, 0.3655], ["C", 0.5, 0.3333, 0.3655], ["C", 0.6667, 0.6667, 0.3655], ["C", 0.8333, 0.0, 0.3655], ["C", 0.6667, 0.1667, 0.3655], ["C", 0.8333, 0.5, 0.3655], ["C", 0.0, 0.8333, 0.3655], ["C", 0.0, 0.3333, 0.3655], ["H", 0.1667, 0.6667, 0.3421], ["H", 0.3333, 0.0, 0.3421], ["H", 0.1667, 0.1667, 0.3421], ["H", 0.3333, 0.5, 0.3421], ["H", 0.5, 0.8333, 0.3421], ["H", 0.5, 0.3333, 0.3421], ["H", 0.6667, 0.6667, 0.3421], ["H", 0.8333, 0.0, 0.3421], ["H", 0.6667, 0.1667, 0.3421], ["H", 0.8333, 0.5, 0.3421], ["H", 0.0, 0.8333, 0.3421], ["H", 0.0, 0.3333, 0.3421], ["Si", 0.9988, 0.5009, 0.0], ["Si", 0.168, 0.8338, 0.0], ["Si", 0.9991, 0.9986, 0.0003], ["Si", 0.1663, 0.3306, 0.0012], ["Si", 0.3316, 0.6641, 0.0003], ["Si", 0.3339, 0.1622, 0.9994], ["Si", 0.5007, 0.501, 0.9989], ["Si", 0.6685, 0.8337, 0.0022], ["Si", 0.502, 0.0001, 0.0014], ["Si", 0.6686, 0.3316, 0.998], ["Si", 0.8344, 0.6715, 0.9992], ["Si", 0.8341, 0.165, 0.9999], ["C", 0.1658, 0.6663, 0.0136], ["C", 0.3346, 0.9983, 0.0146], ["C", 0.1673, 0.1648, 0.0132], ["C", 0.3333, 0.4981, 0.0137], ["C", 0.4995, 0.8317, 0.0136], ["C", 0.5012, 0.3327, 0.0119], ["C", 0.6665, 0.6655, 0.0141], ["C", 0.8351, 0.0012, 0.0146], ["C", 0.6688, 0.1669, 0.0135], ["C", 0.8324, 0.5015, 0.0122], ["C", 0.0019, 0.8342, 0.0135], ["C", 0.9999, 0.3336, 0.0136], ["Si", 0.1663, 0.6666, 0.055], ["Si", 0.3334, 0.9996, 0.0554], ["Si", 0.1668, 0.1661, 0.055], ["Si", 0.3334, 0.4995, 0.055], ["Si", 0.4994, 0.8327, 0.0552], ["Si", 0.5004, 0.3332, 0.0542], ["Si", 0.6666, 0.6659, 0.0551], ["Si", 0.8339, 0.0006, 0.0555], ["Si", 0.6672, 0.1669, 0.055], ["Si", 0.8328, 0.5004, 0.0544], ["Si", 0.0004, 0.8335, 0.055], ["Si", 0.9997, 0.3334, 0.0551], ["C", 0.1667, 0.5, 0.0688], ["C", 0.3333, 0.8333, 0.0688], ["C", 0.1667, 1.0, 0.0688], ["C", 0.3333, 0.3333, 0.0688], ["C", 0.5, 0.6667, 0.0688], ["C", 0.5, 0.1667, 0.0688], ["C", 0.6667, 0.5, 0.0688], ["C", 0.8333, 0.8333, 0.0688], ["C", 0.6667, 1.0, 0.0688], ["C", 0.8333, 0.3333, 0.0688], ["C", 0.0, 0.6667, 0.0688], ["C", 0.0, 0.1667, 0.0688], ["Si", 0.1667, 0.5, 0.1102], ["Si", 0.3333, 0.8333, 0.1102], ["Si", 0.1667, 1.0, 0.1102], ["Si", 0.3333, 0.3333, 0.1102], ["Si", 0.5, 0.6667, 0.1102], ["Si", 0.5, 0.1667, 0.1102], ["Si", 0.6667, 0.5, 0.1102], ["Si", 0.8333, 0.8333, 0.1102], ["Si", 0.6667, 1.0, 0.1102], ["Si", 0.8333, 0.3333, 0.1102], ["Si", 0.0, 0.6667, 0.1102], ["Si", 0.0, 0.1667, 0.1102], ["C", 0.1667, 0.6667, 0.124], ["C", 0.3333, 0.0, 0.124], ["C", 0.1667, 0.1667, 0.124], ["C", 0.3333, 0.5, 0.124], ["C", 0.5, 0.8333, 0.124], ["C", 0.5, 0.3333, 0.124], ["C", 0.6667, 0.6667, 0.124], ["C", 0.8333, 0.0, 0.124], ["C", 0.6667, 0.1667, 0.124], ["C", 0.8333, 0.5, 0.124], ["C", 0.0, 0.8333, 0.124], ["C", 0.0, 0.3333, 0.124], ["Si", 0.1667, 0.6667, 0.1653], ["Si", 0.3333, 0.0, 0.1653], ["Si", 0.1667, 0.1667, 0.1653], ["Si", 0.3333, 0.5, 0.1653], ["Si", 0.5, 0.8333, 0.1653], ["Si", 0.5, 0.3333, 0.1653], ["Si", 0.6667, 0.6667, 0.1653], ["Si", 0.8333, 0.0, 0.1653], ["Si", 0.6667, 0.1667, 0.1653], ["Si", 0.8333, 0.5, 0.1653], ["Si", 0.0, 0.8333, 0.1653], ["Si", 0.0, 0.3333, 0.1653], ["C", 1.0, 0.5, 0.179], ["C", 0.1667, 0.8333, 0.179], ["C", 0.0, 0.0, 0.179], ["C", 0.1667, 0.3333, 0.179], ["C", 0.3333, 0.6667, 0.179], ["C", 0.3333, 0.1667, 0.179], ["C", 0.5, 0.5, 0.179], ["C", 0.6667, 0.8333, 0.179], ["C", 0.5, 1.0, 0.179], ["C", 0.6667, 0.3333, 0.179], ["C", 0.8333, 0.6667, 0.179], ["C", 0.8333, 0.1667, 0.179], ["Si", 1.0, 0.5, 0.2204], ["Si", 0.1667, 0.8333, 0.2204], ["Si", 0.0, 0.0, 0.2204], ["Si", 0.1667, 0.3333, 0.2204], ["Si", 0.3333, 0.6667, 0.2204], ["Si", 0.3333, 0.1667, 0.2204], ["Si", 0.5, 0.5, 0.2204], ["Si", 0.6667, 0.8333, 0.2204], ["Si", 0.5, 1.0, 0.2204], ["Si", 0.6667, 0.3333, 0.2204], ["Si", 0.8333, 0.6667, 0.2204], ["Si", 0.8333, 0.1667, 0.2204], ["C", 0.1667, 0.6667, 0.2342], ["C", 0.3333, 0.0, 0.2342], ["C", 0.1667, 0.1667, 0.2342], ["C", 0.3333, 0.5, 0.2342], ["C", 0.5, 0.8333, 0.2342], ["C", 0.5, 0.3333, 0.2342], ["C", 0.6667, 0.6667, 0.2342], ["C", 0.8333, 0.0, 0.2342], ["C", 0.6667, 0.1667, 0.2342], ["C", 0.8333, 0.5, 0.2342], ["C", 0.0, 0.8333, 0.2342], ["C", 0.0, 0.3333, 0.2342], ["H", 0.1667, 0.6667, 0.2576], ["H", 0.3333, 0.0, 0.2576], ["H", 0.1667, 0.1667, 0.2576], ["H", 0.3333, 0.5, 0.2576], ["H", 0.5, 0.8333, 0.2576], ["H", 0.5, 0.3333, 0.2576], ["H", 0.6667, 0.6667, 0.2576], ["H", 0.8333, 0.0, 0.2576], ["H", 0.6667, 0.1667, 0.2576], ["H", 0.8333, 0.5, 0.2576], ["H", 0.0, 0.8333, 0.2576], ["H", 0.0, 0.3333, 0.2576], ["O", 0.9864, 0.995, 0.9638], ["O", 0.7921, 0.4616, 0.8416], ["Sn", 0.6759, 0.1811, 0.8623], ["O", 0.6582, 0.0184, 0.6902], ["O", 0.2344, 0.6022, 0.7752], ["O", 0.2832, 0.4981, 0.9118], ["O", 0.5017, 0.0041, 0.9649], ["O", 0.5001, 0.4061, 0.8993], ["Ta", 0.7879, 0.812, 0.9374], ["O", 0.2969, 0.311, 0.6894], ["O", 0.9939, 0.1373, 0.6943], ["O", 0.0308, 0.9515, 0.7383], ["O", 0.9886, 0.322, 0.9197], ["Ta", 0.1686, 0.664, 0.6595], ["O", 0.4012, 0.1141, 0.9104], ["O", 0.2927, 0.8246, 0.6822], ["O", 0.4901, 0.0014, 0.6356], ["O", 0.3439, 0.8411, 0.9149], ["O", 0.1902, 0.4681, 0.8292], ["O", 0.7798, 0.4116, 0.9012], ["O", 0.3221, 0.6536, 0.9646], ["O", 0.4856, 0.8875, 0.7924], ["O", 0.677, 0.3239, 0.9623], ["Ta", 0.1588, 0.1374, 0.7051], ["Sn", 0.6127, 0.162, 0.7118], ["O", 0.001, 0.5213, 0.6346], ["O", 0.0879, 0.711, 0.7396], ["O", 0.6172, 0.2001, 0.8109], ["O", 0.6832, 0.8416, 0.9668], ["O", 0.2011, 0.5363, 0.6869], ["Ta", 0.3214, 0.1946, 0.8829], ["O", 0.4992, 0.6445, 0.6859], ["O", 0.7819, 0.337, 0.6965], ["Sn", 0.511, 0.8655, 0.8919], ["O", 0.7742, 0.8575, 0.6893], ["O", 0.3212, 0.152, 0.6357], ["O", 0.1878, 0.1863, 0.9098], ["O", 0.9813, 0.0014, 0.6371], ["O", 0.3642, 0.4733, 0.7619], ["Sn", 0.3294, 0.4749, 0.6635], ["O", 0.8187, 0.6491, 0.6365], ["O", 0.8806, 0.7161, 0.8662], ["O", 0.394, 0.7489, 0.7317], ["O", 0.9957, 0.498, 0.9635], ["Ta", 0.1279, 0.386, 0.7788], ["O", 0.2605, 0.1917, 0.7433], ["Ta", 0.5997, 0.3803, 0.8169], ["O", 0.3283, 0.1356, 0.9643], ["Ta", 0.7054, 0.5091, 0.8791], ["O", 0.5839, 0.5151, 0.8459], ["O", 0.656, 0.4844, 0.783], ["O", 0.5453, 0.268, 0.8623], ["O", 0.6688, 0.1079, 0.9055], ["O", 0.0784, 0.3865, 0.74], ["O", 0.7048, 0.3458, 0.6351], ["Sn", 0.5938, 0.8316, 0.7124], ["O", 0.8395, 0.7015, 0.9638], ["O", 0.176, 0.344, 0.636], ["O", 0.4785, 0.6248, 0.8107], ["O", 0.6803, 0.8342, 0.6362], ["Sn", 0.4565, 0.3548, 0.7594], ["O", 0.5891, 0.7712, 0.9182], ["O", 0.64, 0.7737, 0.7501], ["O", 0.4332, 0.6709, 0.8699], ["O", 0.1777, 0.8272, 0.6343], ["O", 0.602, 0.04, 0.746], ["Sn", 0.022, 0.1583, 0.935], ["O", 0.313, 0.6439, 0.6349], ["Sn", 0.4573, 0.7028, 0.7724], ["O", 0.6155, 0.4541, 0.6745], ["O", 0.505, 0.5098, 0.9634], ["Sn", 0.1578, 0.498, 0.9421], ["Sn", 0.1836, 0.6023, 0.7291], ["O", 0.8398, 0.1629, 0.9635], ["Ta", 0.5052, 0.0593, 0.78], ["O", 0.142, 0.9682, 0.6864], ["Sn", 0.3401, 0.0098, 0.6602], ["Sn", 0.0022, 0.7842, 0.7113], ["Ta", 0.3471, 0.9836, 0.942], ["Sn", 0.8383, 0.0282, 0.6623], ["O", 0.8844, 0.976, 0.9136], ["O", 0.7185, 0.6411, 0.9115], ["O", 0.4081, 0.2816, 0.8026], ["Ta", 0.0525, 0.8257, 0.8458], ["O", 0.8861, 0.2743, 0.8567], ["O", 0.831, 0.1675, 0.6359], ["O", 0.5489, 0.2381, 0.7497], ["O", 0.9628, 0.3839, 0.7946], ["O", 0.3101, 0.3233, 0.8561], ["Sn", 0.783, 0.2761, 0.933], ["Ta", 0.7931, 0.4706, 0.6685], ["O", 0.3096, 0.0076, 0.7801], ["O", 0.0354, 0.8965, 0.8099], ["Sn", 0.9879, 0.4585, 0.8348], ["O", 0.0067, 0.6182, 0.684], ["O", 0.5574, 0.9713, 0.8552], ["Ta", 0.3815, 0.5251, 0.8431], ["O", 0.1009, 0.1982, 0.787], ["O", 0.1968, 0.9991, 0.865], ["O", 0.497, 0.5259, 0.6348], ["O", 0.4358, 0.1334, 0.6941], ["Sn", 0.139, 0.0376, 0.7758], ["O", 0.0963, 0.6777, 0.8409], ["Sn", 0.4806, 0.5504, 0.9228], ["O", 0.1586, 0.3257, 0.9644], ["O", 0.8088, 0.647, 0.6966], ["O", 0.1796, 0.8428, 0.9637], ["Sn", 0.6757, 0.6699, 0.664]]}, "definitions": "The barrier for holes is the channel's valence edge less the insulator's, and that for electrons is the insulator's conduction edge less the channel's. By our own rule, the glass's valence edge passes over one filled level for every 20 anions, which in oxides usually puts it 0.2 to 0.7 eV under the highest, and with nitrogen can put it further. Its conduction edge passes over up to as many empty levels that are spread over fewer than ten atoms.", "run_times": ["r²SCAN and HSE06 on the channel's crystal (8 atoms): 8 s on 16 vCPUs (Intel Xeon).", "melt, quench and vibrations of the glass with PET-MAD, 6 runs (112 atoms): 1,865 to 2,452 s each on 4 vCPUs (AMD EPYC).", "r²SCAN relaxation of the glass in the DFT code, 6 runs (112 atoms): 153 to 952 s each on 16 vCPUs (AMD EPYC, Intel Xeon).", "levels of the glass in the DFT code, once with HSE06 and twice with dielectric-dependent PBE0, 6 runs (112 atoms): 381 to 1,181 s each on 16 vCPUs (AMD EPYC, Intel Xeon).", "melt and quench of the insulator on the channel with PET-MAD, 10 runs (276 atoms): 595 to 3,825 s each on 16 vCPUs (AMD EPYC, Intel Xeon).", "r²SCAN relaxation of the stack in the DFT code, 10 runs (372 atoms): 335 to 848 s each on 16 vCPUs (Intel Xeon)."]}